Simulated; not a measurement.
{"material": "PtBi on InGaAs₂(110)", "family": "metallic compounds on III–V and II–VI semiconductors", "design": {"semiconductor": "InGaAs2", "face": "(110)", "contact": "PtBi"}, "name": "PtBi on InGaAs₂(110)", "semiconductor": "InGaAs2", "semiconductor_face": "(110)", "contact": "PtBi", "contact_structure": "relaxed from COD 9008911", "contact_space_group": "P6_3/mmc", "spin": "none, so any magnetic order is left out", "terminating_element": null, "segregated_element": null, "method": "Periodic cells of alternating semiconductor and contact, each with two interfaces and its own orientation of the contact, which takes the strain. The learned potential PET-MAD chose each cell's endings and arrangement. Our DFT code then relaxed all but the semiconductor's middle in r²SCAN (PAW, 480 eV). A barrier joins r²SCAN's Fermi level to the bulk's HSE06 band edges through the electrostatic potential in that middle, with spin–orbit coupling in the valence edge. It and the interface energy are means of the cell's two interfaces. The interface energy is against the bulk semiconductor and the strained contact, whose strain energy is the learned potential's, at the chemical potentials given, which are in the middle of any range that is left free, and against the pure element for any added atoms. That with no reservoir has each cell at the potentials that favour it least, of those that the two crystals allow with the difference between the two mixed elements held as given. A relaxation has settled once its forces are under 0.12 eV/Å and the next step promises under 0.03 eV, or once they are under 0.35 eV/Å and two steps have gained under 0.03 eV.", "check_against_measurements": {"summary": "This method failed its comparison with measurements on such contacts. Against 47 published barriers of cleanly laid contacts on III–V crystals, nearly all pure metals and two on an antimony-covered face, it was 0.30 eV off (root mean square), and 0.19 eV too low on average. The difference between two contacts on one crystal was 0.22 eV off, which is worse than the 0.17 eV of predicting none, though the difference between two semiconductors under one metal did beat that. These compounds, the ordered alloys and interface energies are unchecked. So these values are this method's, and aren't known to be a real contact's.", "properties": {}}, "notes": ["arsenic's chemical potential is against its layers as r²SCAN relaxed them, which lie much further apart than in grey arsenic", "every interface is clean and at 0 K; the search lets the outer 3 to 4 Å of each crystal mix, which for a reactive metal can take up most or all of the contact, as that may be only 11 Å thick", "the search is short and can miss the lowest arrangement, and the barriers have no image lowering or band bending", "the k-mesh is shifted to leave out the zone's centre, so states at a band's very edge aren't sampled; a negative barrier means that the Fermi level lies in the band, and its size is rough", "VASP supplied the band edges' small steps from the k-mesh to the true extrema, and the spin–orbit shift", "the two mixed elements' chemical potentials differ as the energies of formation of InAs and GaAs do, or as nearly as the contact allows", "InGaAs₂ is an ordered crystal, which stands for the alloy with equal parts"], "caution": "Some of these results are doubtful; see the notes after them.", "electron_barrier_eV": -0.02, "hole_barrier_eV": 0.54, "hse06_band_gap_eV": 0.52, "interface_energy_J_per_m2": 0.3, "interface_energy_with_no_reservoir_J_per_m2": 0.5, "values_are": "means over the cells", "cells_without_a_result": 0, "barrier_standard_error_eV": 0.08, "barrier_standard_error_is": "from the 0.14 eV by which such a contact's cells usually scatter", "chemical_potentials_against_the_elements_eV": {"In": -0.36, "Ga": -0.49, "As": -0.36, "Pt": -0.28, "Bi": -0.28}, "cells": [{"contact_face": "(10-10)", "contact_strains_percent": [6.7, -5.1], "area_angstrom2": 49.2, "formula": "As26Bi12Ga12In14Pt16", "electron_barrier_eV": -0.03, "hole_barrier_eV": 0.55, "interface_energy_J_per_m2": 0.14, "k_mesh": [4, 4, 1], "largest_force_eV_per_angstrom": 0.038, "relaxation_settled": true, "thickest_mixed_layer_angstrom": 0.0, "contact_atoms": 28, "contact_atoms_over_3.6_angstrom_from_the_semiconductors": 18, "structure_from_the_learned_potential": {"lattice_angstrom": [[4.154, 5.92, 0.0], [-4.154, 5.92, 0.0], [-2.09, 2.935, 39.837]], "species": ["Bi", "Bi", "Bi", "Bi", "Pt", "Pt", "Pt", "Pt", "In", "In", "As", "As", "As", "As", "Ga", "Ga", "As", "As", "In", "In", "Ga", "Ga", "As", "As", "As", "In", "As", "In", "Ga", "As", "Ga", "As", "As", "In", "As", "In", "Ga", "As", "Ga", "As", "As", "In", "As", "In", "Ga", "As", "Ga", "As", "As", "As", "In", "In", "Ga", "Ga", "As", "As", "As", "As", "In", "In", "Pt", "Pt", "Pt", "Pt", "Bi", "Bi", "Bi", "Bi", "Pt", "Pt", "Pt", "Pt", "Bi", "Bi", "Bi", "Bi", "Pt", "Pt", "Pt", "Pt"], "cartesian_positions_angstrom": [[0.002, 7.8, -17.753], [0.014, 1.878, -17.757], [-2.067, 4.812, -16.72], [2.083, 4.832, -16.511], [-0.124, 6.364, -15.27], [0.133, 0.438, -15.266], [0.089, 9.228, -15.208], [-0.08, 3.295, -15.202], [2.081, 7.641, -14.202], [-2.068, 7.96, -14.11], [-0.769, 4.844, -13.442], [0.787, 10.762, -13.437], [2.084, 7.165, -11.572], [-2.07, 7.445, -11.464], [-0.077, 5.963, -11.268], [0.089, 11.883, -11.267], [0.059, 10.462, -9.283], [-0.049, 4.543, -9.284], [2.082, 8.8, -9.45], [-2.072, 8.972, -9.348], [-0.017, 5.936, -7.237], [0.022, 11.856, -7.237], [2.08, 7.275, -7.303], [-2.074, 7.319, -7.296], [0.0, 10.478, -5.193], [-2.077, 8.88, -5.193], [0.0, 4.557, -5.193], [-2.077, 2.96, -5.193], [-4.154, 5.92, -3.116], [-2.077, 7.283, -3.116], [0.0, 5.92, -3.116], [2.077, 7.283, -3.116], [0.0, 10.478, -1.038], [-2.077, 8.88, -1.038], [0.0, 4.557, -1.038], [-2.077, 2.96, -1.038], [-4.154, 5.92, 1.038], [-2.077, 7.283, 1.038], [0.0, 5.92, 1.038], [2.077, 7.283, 1.038], [0.0, 10.478, 3.116], [-2.077, 8.88, 3.116], [0.0, 4.557, 3.116], [-2.077, 2.96, 3.116], [-4.154, 5.92, 5.193], [-2.077, 7.283, 5.193], [0.0, 5.92, 5.193], [2.077, 7.283, 5.193], [0.039, 10.438, 7.219], [-0.045, 4.518, 7.219], [-2.081, 8.927, 7.247], [2.074, 8.79, 7.353], [-0.077, 5.946, 9.197], [0.076, 11.865, 9.198], [-2.078, 7.422, 9.382], [2.077, 7.162, 9.488], [0.779, 10.755, 11.366], [-0.776, 4.839, 11.37], [-2.078, 7.957, 12.026], [2.071, 7.637, 12.123], [0.075, 9.217, 13.131], [-0.091, 3.288, 13.128], [-4.027, 6.356, 13.183], [-0.132, 6.358, 13.191], [2.072, 4.818, 14.435], [-2.079, 4.798, 14.64], [0.001, 1.862, 15.679], [-0.013, 7.785, 15.677], [-2.086, 6.318, 17.037], [2.076, 6.27, 16.95], [-2.083, 3.292, 17.035], [2.063, 3.356, 16.942], [-0.003, 4.827, 18.276], [-0.006, 10.707, 18.274], [-2.082, 7.785, 19.484], [2.07, 7.746, 19.485], [-0.002, 0.324, 20.723], [-0.01, 6.311, 20.818], [-0.008, 9.224, 20.811], [-0.013, 3.356, 20.722]]}, "structure_relaxed_in_r2scan": {"lattice_angstrom": [[4.154, 5.92, 0.0], [-4.154, 5.92, 0.0], [-2.085, 2.967, 39.805]], "species": ["Bi", "Bi", "Bi", "Bi", "Pt", "Pt", "Pt", "Pt", "In", "In", "As", "As", "As", "As", "Ga", "Ga", "As", "As", "In", "In", "Ga", "Ga", "As", "As", "As", "In", "As", "In", "Ga", "As", "Ga", "As", "As", "In", "As", "In", "Ga", "As", "Ga", "As", "As", "In", "As", "In", "Ga", "As", "Ga", "As", "As", "As", "In", "In", "Ga", "Ga", "As", "As", "As", "As", "In", "In", "Pt", "Pt", "Pt", "Pt", "Bi", "Bi", "Bi", "Bi", "Pt", "Pt", "Pt", "Pt", "Bi", "Bi", "Bi", "Bi", "Pt", "Pt", "Pt", "Pt"], "cartesian_positions_angstrom": [[0.006, 7.784, -17.719], [0.003, 1.854, -17.71], [-2.072, 4.789, -16.717], [2.083, 4.814, -16.533], [-0.132, 6.341, -15.245], [0.148, 0.428, -15.229], [0.094, 9.245, -15.201], [-0.088, 3.304, -15.198], [2.072, 7.637, -14.213], [-2.063, 7.952, -14.12], [-0.782, 4.831, -13.412], [0.799, 10.743, -13.402], [2.083, 7.16, -11.579], [-2.07, 7.461, -11.455], [-0.084, 5.968, -11.275], [0.096, 11.888, -11.276], [0.061, 10.474, -9.278], [-0.053, 4.553, -9.279], [2.081, 8.798, -9.464], [-2.073, 8.982, -9.347], [-0.017, 5.935, -7.241], [0.022, 11.855, -7.241], [2.08, 7.279, -7.304], [-2.074, 7.325, -7.295], [0.0, 10.478, -5.193], [-2.077, 8.88, -5.193], [0.0, 4.557, -5.193], [-2.077, 2.96, -5.193], [-4.154, 5.92, -3.116], [-2.077, 7.283, -3.116], [0.0, 5.92, -3.116], [2.077, 7.283, -3.116], [0.0, 10.478, -1.038], [-2.077, 8.88, -1.038], [0.0, 4.557, -1.038], [-2.077, 2.96, -1.038], [-4.154, 5.92, 1.038], [-2.077, 7.283, 1.038], [0.0, 5.92, 1.038], [2.077, 7.283, 1.038], [0.0, 10.478, 3.116], [-2.077, 8.88, 3.116], [0.0, 4.557, 3.116], [-2.077, 2.96, 3.116], [-4.154, 5.92, 5.193], [-2.077, 7.283, 5.193], [0.0, 5.92, 5.193], [2.077, 7.283, 5.193], [0.044, 10.454, 7.215], [-0.046, 4.533, 7.215], [-2.078, 8.939, 7.247], [2.076, 8.787, 7.368], [-0.086, 5.957, 9.206], [0.086, 11.876, 9.207], [-2.076, 7.447, 9.376], [2.077, 7.159, 9.497], [0.793, 10.735, 11.33], [-0.787, 4.824, 11.342], [-2.07, 7.946, 12.044], [2.066, 7.631, 12.136], [0.087, 9.238, 13.128], [-0.094, 3.297, 13.126], [-4.013, 6.342, 13.154], [-0.139, 6.336, 13.173], [2.076, 4.811, 14.464], [-2.079, 4.789, 14.645], [-0.006, 1.852, 15.64], [-0.003, 7.783, 15.648], [-2.093, 6.322, 17.01], [2.081, 6.239, 16.941], [-2.068, 3.264, 17.001], [2.062, 3.344, 16.908], [-0.017, 4.828, 18.301], [0.009, 10.697, 18.292], [-2.094, 7.788, 19.436], [2.088, 7.74, 19.445], [0.009, 0.306, 20.733], [-0.012, 6.309, 20.829], [0.004, 9.201, 20.797], [-0.015, 3.368, 20.727]]}}, {"contact_face": "(10-10)", "contact_strains_percent": [4.9, -3.5], "area_angstrom2": 98.4, "formula": "As52Bi24Ga24In28Pt32", "electron_barrier_eV": 0.0, "hole_barrier_eV": 0.52, "interface_energy_J_per_m2": 0.41, "k_mesh": [4, 2, 1], "largest_force_eV_per_angstrom": 0.059, "relaxation_settled": true, "thickest_mixed_layer_angstrom": 0.9, "contact_atoms": 56, "contact_atoms_over_3.6_angstrom_from_the_semiconductors": 33, "structure_from_the_learned_potential": {"lattice_angstrom": [[4.154, 5.92, 0.0], [-12.462, 5.92, 0.0], [-5.328, 4.116, 39.626]], "species": ["Bi", "Bi", "Bi", "Bi", "Bi", "Bi", "Bi", "Bi", "Pt", "Pt", "Pt", "Pt", "Pt", "Pt", "Pt", "Pt", "In", "In", "In", "As", "As", "In", "As", "As", "As", "As", "As", "Ga", "Ga", "Ga", "As", "Ga", "As", "As", "As", "In", "As", "In", "In", "In", "Ga", "Ga", "Ga", "Ga", "As", "As", "As", "As", "As", "In", "As", "In", "As", "In", "As", "In", "Ga", "As", "Ga", "As", "Ga", "As", "Ga", "As", "As", "In", "As", "In", "As", "In", "As", "In", "Ga", "As", "Ga", "As", "Ga", "As", "Ga", "As", "As", "In", "As", "In", "As", "In", "As", "In", "Ga", "As", "Ga", "As", "Ga", "As", "Ga", "As", "As", "As", "As", "As", "In", "In", "In", "In", "Ga", "Ga", "As", "Ga", "Ga", "As", "As", "As", "As", "As", "Pt", "In", "As", "As", "In", "In", "In", "Pt", "Pt", "Pt", "Pt", "Pt", "Pt", "Pt", "Bi", "Bi", "Bi", "Bi", "Bi", "Bi", "Bi", "Bi", "Pt", "Pt", "Pt", "Pt", "Pt", "Pt", "Pt", "Pt", "Bi", "Bi", "Bi", "Bi", "Bi", "Bi", "Bi", "Bi", "Pt", "Pt", "Pt", "Pt", "Pt", "Pt", "Pt", "Pt"], "cartesian_positions_angstrom": [[-4.181, 8.079, -17.766], [-9.403, 6.637, -17.756], [2.015, 5.123, -17.763], [-3.168, 3.57, -17.68], [-7.267, 9.543, -16.599], [-1.115, 6.494, -16.44], [-0.037, 2.06, -16.402], [-6.261, 5.124, -16.372], [-8.118, 7.218, -15.334], [-4.146, 6.703, -15.215], [-4.466, 2.961, -15.218], [0.765, 4.736, -15.215], [3.35, 5.362, -15.242], [-4.249, 9.451, -15.171], [-10.686, 6.177, -14.962], [-1.846, 3.931, -14.888], [1.612, 7.231, -14.198], [-10.007, 8.77, -13.996], [-6.13, 8.097, -13.823], [-8.68, 5.428, -13.781], [-3.834, 4.83, -13.764], [-2.364, 8.196, -13.788], [-7.685, 10.61, -13.328], [-0.194, 3.99, -13.1], [-2.112, 1.253, -11.558], [-10.354, 7.619, -11.493], [-2.083, 7.193, -11.406], [-4.097, 5.757, -11.345], [-0.009, 5.772, -11.341], [-12.355, 6.077, -11.358], [-6.145, 7.171, -11.399], [-8.401, 6.119, -11.315], [-8.33, 4.583, -9.377], [-8.236, 10.565, -9.323], [-4.141, 4.448, -9.296], [-2.069, 2.858, -9.436], [-0.053, 4.522, -9.238], [-2.123, 8.878, -9.383], [-6.227, 8.887, -9.379], [-10.34, 9.018, -9.308], [-4.154, 5.912, -7.261], [-8.308, 5.931, -7.263], [-0.024, 5.935, -7.23], [-8.274, 11.87, -7.236], [-6.224, 7.285, -7.296], [-2.101, 7.296, -7.286], [-2.076, 1.346, -7.288], [-10.357, 7.323, -7.29], [-8.308, 4.557, -5.193], [-6.231, 8.88, -5.193], [-4.154, 4.557, -5.193], [-6.231, 2.96, -5.193], [-8.308, 10.478, -5.193], [-10.385, 8.88, -5.193], [0.0, 4.557, -5.193], [-2.077, 2.96, -5.193], [-8.308, 5.92, -3.116], [-6.231, 7.283, -3.116], [-4.154, 5.92, -3.116], [-2.077, 7.283, -3.116], [-12.462, 5.92, -3.116], [-10.385, 7.283, -3.116], [0.0, 5.92, -3.116], [-2.077, 1.363, -3.116], [-8.308, 4.557, -1.038], [-6.231, 8.88, -1.038], [-4.154, 4.557, -1.038], [-6.231, 2.96, -1.038], [-8.308, 10.478, -1.038], [-10.385, 8.88, -1.038], [0.0, 4.557, -1.038], [-2.077, 2.96, -1.038], [-8.308, 5.92, 1.038], [-6.231, 7.283, 1.038], [-4.154, 5.92, 1.038], [-2.077, 7.283, 1.038], [-12.462, 5.92, 1.038], [-10.385, 7.283, 1.038], [0.0, 5.92, 1.038], [-2.077, 1.363, 1.038], [-8.308, 4.557, 3.116], [-6.231, 8.88, 3.116], [-4.154, 4.557, 3.116], [-2.077, 8.88, 3.116], [-8.308, 10.478, 3.116], [-10.385, 8.88, 3.116], [0.0, 4.557, 3.116], [-2.077, 2.96, 3.116], [-8.308, 5.92, 5.193], [-6.231, 7.283, 5.193], [-4.154, 5.92, 5.193], [-2.077, 7.283, 5.193], [-12.462, 5.92, 5.193], [-10.385, 7.283, 5.193], [0.0, 5.92, 5.193], [-2.077, 1.363, 5.193], [-8.347, 10.443, 7.199], [-8.257, 4.591, 7.229], [-4.189, 4.528, 7.281], [-0.007, 4.489, 7.307], [-6.19, 8.937, 7.25], [-2.081, 8.865, 7.237], [-10.414, 8.821, 7.322], [-2.102, 2.912, 7.346], [-8.083, 11.831, 9.141], [-8.136, 6.08, 9.177], [-2.152, 7.08, 9.142], [-4.343, 5.95, 9.3], [-0.087, 5.751, 9.43], [-6.192, 7.57, 9.457], [-10.255, 7.275, 9.463], [-2.431, 1.493, 9.641], [-8.972, 9.801, 11.016], [-7.878, 4.718, 11.22], [3.243, 6.289, 11.239], [-2.401, 8.32, 11.356], [-4.51, 5.0, 11.627], [-0.085, 4.928, 11.922], [-5.899, 8.489, 12.081], [-3.237, 2.468, 12.064], [-10.959, 7.147, 12.15], [-6.494, 5.834, 12.904], [1.943, 3.862, 12.902], [-0.754, 2.756, 13.0], [-7.706, 10.347, 13.013], [-3.897, 6.852, 13.152], [-1.024, 6.9, 13.137], [-9.247, 5.21, 13.171], [-8.434, 7.749, 14.301], [2.928, 6.259, 14.365], [-2.269, 4.748, 14.402], [-3.248, 9.228, 14.481], [0.841, 3.323, 15.553], [-5.369, 6.293, 15.597], [-6.418, 10.75, 15.631], [-0.195, 7.693, 15.679], [-3.575, 4.402, 16.88], [-4.622, 8.873, 16.916], [-9.794, 7.441, 16.853], [1.644, 5.922, 16.914], [-0.948, 5.15, 16.862], [-6.141, 3.618, 16.948], [-7.189, 8.1, 16.874], [0.095, 0.742, 16.86], [-1.721, 2.571, 18.085], [-2.808, 6.976, 18.077], [-7.955, 5.554, 18.096], [-9.013, 9.971, 18.113], [0.335, 5.492, 19.428], [-4.847, 4.047, 19.426], [-5.926, 8.482, 19.438], [-11.072, 7.03, 19.42], [-4.094, 6.627, 20.654], [-9.278, 5.174, 20.628], [2.166, 3.641, 20.695], [-3.021, 2.13, 20.561], [-1.512, 7.389, 20.581], [-6.684, 5.911, 20.67], [-7.716, 10.366, 20.644], [-0.443, 2.951, 20.691]]}, "structure_relaxed_in_r2scan": {"lattice_angstrom": [[4.154, 5.92, 0.0], [-12.462, 5.92, 0.0], [-5.346, 4.1, 39.619]], "species": ["Bi", "Bi", "Bi", "Bi", "Bi", "Bi", "Bi", "Bi", "Pt", "Pt", "Pt", "Pt", "Pt", "Pt", "Pt", "Pt", "In", "In", "In", "As", "As", "In", "As", "As", "As", "As", "As", "Ga", "Ga", "Ga", "As", "Ga", "As", "As", "As", "In", "As", "In", "In", "In", "Ga", "Ga", "Ga", "Ga", "As", "As", "As", "As", "As", "In", "As", "In", "As", "In", "As", "In", "Ga", "As", "Ga", "As", "Ga", "As", "Ga", "As", "As", "In", "As", "In", "As", "In", "As", "In", "Ga", "As", "Ga", "As", "Ga", "As", "Ga", "As", "As", "In", "As", "In", "As", "In", "As", "In", "Ga", "As", "Ga", "As", "Ga", "As", "Ga", "As", "As", "As", "As", "As", "In", "In", "In", "In", "Ga", "Ga", "As", "Ga", "Ga", "As", "As", "As", "As", "As", "Pt", "In", "As", "As", "In", "In", "In", "Pt", "Pt", "Pt", "Pt", "Pt", "Pt", "Pt", "Bi", "Bi", "Bi", "Bi", "Bi", "Bi", "Bi", "Bi", "Pt", "Pt", "Pt", "Pt", "Pt", "Pt", "Pt", "Pt", "Bi", "Bi", "Bi", "Bi", "Bi", "Bi", "Bi", "Bi", "Pt", "Pt", "Pt", "Pt", "Pt", "Pt", "Pt", "Pt"], "cartesian_positions_angstrom": [[-4.148, 8.084, -17.756], [-9.412, 6.66, -17.759], [2.012, 5.137, -17.766], [-3.17, 3.571, -17.678], [-7.26, 9.534, -16.608], [-1.142, 6.49, -16.429], [-0.053, 2.07, -16.389], [-6.277, 5.146, -16.406], [-8.155, 7.223, -15.346], [-4.098, 6.63, -15.216], [-4.46, 2.973, -15.236], [0.742, 4.758, -15.23], [3.357, 5.338, -15.267], [-4.23, 9.419, -15.166], [-10.682, 6.18, -14.932], [-1.867, 3.967, -14.859], [1.609, 7.236, -14.22], [-10.015, 8.79, -14.0], [-6.123, 8.072, -13.845], [-8.654, 5.405, -13.779], [-3.86, 4.804, -13.69], [-2.357, 8.177, -13.778], [-7.673, 10.601, -13.31], [-0.202, 3.992, -13.091], [-2.123, 1.247, -11.553], [-10.34, 7.605, -11.5], [-2.081, 7.194, -11.386], [-4.104, 5.768, -11.317], [-0.009, 5.77, -11.349], [-12.358, 6.074, -11.365], [-6.15, 7.174, -11.397], [-8.392, 6.099, -11.33], [-8.33, 4.584, -9.367], [-8.236, 10.572, -9.32], [-4.134, 4.45, -9.273], [-2.072, 2.85, -9.441], [-0.054, 4.519, -9.242], [-2.121, 8.884, -9.377], [-6.23, 8.888, -9.384], [-10.338, 9.016, -9.32], [-4.155, 5.913, -7.261], [-8.31, 5.931, -7.268], [-0.024, 5.929, -7.239], [-8.276, 11.868, -7.24], [-6.224, 7.288, -7.293], [-2.098, 7.297, -7.281], [-2.079, 1.343, -7.285], [-10.359, 7.326, -7.29], [-8.308, 4.557, -5.193], [-6.231, 8.88, -5.193], [-4.154, 4.557, -5.193], [-6.231, 2.96, -5.193], [-8.308, 10.478, -5.193], [-10.385, 8.88, -5.193], [0.0, 4.557, -5.193], [-2.077, 2.96, -5.193], [-8.308, 5.92, -3.116], [-6.231, 7.283, -3.116], [-4.154, 5.92, -3.116], [-2.077, 7.283, -3.116], [-12.462, 5.92, -3.116], [-10.385, 7.283, -3.116], [0.0, 5.92, -3.116], [-2.077, 1.363, -3.116], [-8.308, 4.557, -1.038], [-6.231, 8.88, -1.038], [-4.154, 4.557, -1.038], [-6.231, 2.96, -1.038], [-8.308, 10.478, -1.038], [-10.385, 8.88, -1.038], [0.0, 4.557, -1.038], [-2.077, 2.96, -1.038], [-8.308, 5.92, 1.038], [-6.231, 7.283, 1.038], [-4.154, 5.92, 1.038], [-2.077, 7.283, 1.038], [-12.462, 5.92, 1.038], [-10.385, 7.283, 1.038], [0.0, 5.92, 1.038], [-2.077, 1.363, 1.038], [-8.308, 4.557, 3.116], [-6.231, 8.88, 3.116], [-4.154, 4.557, 3.116], [-2.077, 8.88, 3.116], [-8.308, 10.478, 3.116], [-10.385, 8.88, 3.116], [0.0, 4.557, 3.116], [-2.077, 2.96, 3.116], [-8.308, 5.92, 5.193], [-6.231, 7.283, 5.193], [-4.154, 5.92, 5.193], [-2.077, 7.283, 5.193], [-12.462, 5.92, 5.193], [-10.385, 7.283, 5.193], [0.0, 5.92, 5.193], [-2.077, 1.363, 5.193], [-8.363, 10.433, 7.184], [-8.252, 4.584, 7.22], [-4.17, 4.532, 7.266], [-0.011, 4.504, 7.302], [-6.196, 8.942, 7.252], [-2.068, 8.864, 7.249], [-10.427, 8.811, 7.335], [-2.091, 2.897, 7.371], [-8.079, 11.8, 9.141], [-8.136, 6.063, 9.177], [-2.152, 7.093, 9.16], [-4.341, 5.955, 9.29], [-0.07, 5.763, 9.445], [-6.198, 7.561, 9.445], [-10.265, 7.238, 9.447], [-2.43, 1.518, 9.668], [-8.964, 9.785, 11.032], [-7.92, 4.689, 11.218], [3.276, 6.29, 11.247], [-2.392, 8.315, 11.403], [-4.471, 5.02, 11.602], [-0.105, 4.905, 11.92], [-5.921, 8.479, 12.083], [-3.266, 2.498, 12.063], [-10.945, 7.166, 12.159], [-6.469, 5.78, 12.858], [1.921, 3.886, 12.907], [-0.758, 2.745, 12.982], [-7.698, 10.342, 13.018], [-3.934, 6.885, 13.173], [-1.013, 6.851, 13.135], [-9.238, 5.271, 13.213], [-8.413, 7.782, 14.29], [2.953, 6.222, 14.351], [-2.311, 4.728, 14.416], [-3.276, 9.27, 14.484], [0.832, 3.318, 15.546], [-5.363, 6.324, 15.626], [-6.412, 10.764, 15.657], [-0.186, 7.712, 15.669], [-3.555, 4.453, 16.956], [-4.595, 8.884, 16.971], [-9.8, 7.481, 16.841], [1.665, 5.955, 16.925], [-0.936, 5.206, 16.844], [-6.118, 3.6, 16.946], [-7.179, 8.104, 16.876], [0.102, 0.751, 16.886], [-1.741, 2.58, 18.098], [-2.796, 6.979, 18.086], [-7.949, 5.569, 18.092], [-9.008, 9.982, 18.109], [0.334, 5.478, 19.405], [-4.855, 4.061, 19.421], [-5.951, 8.473, 19.436], [-11.072, 7.051, 19.406], [-4.102, 6.634, 20.686], [-9.286, 5.194, 20.585], [2.166, 3.646, 20.644], [-3.03, 2.106, 20.533], [-1.508, 7.372, 20.553], [-6.685, 5.927, 20.655], [-7.711, 10.366, 20.624], [-0.464, 2.97, 20.657]]}}, {"contact_face": "(10-10)", "contact_strains_percent": [6.0, -4.5], "area_angstrom2": 73.8, "formula": "As39Bi18Ga18In21Pt26", "electron_barrier_eV": -0.03, "hole_barrier_eV": 0.55, "interface_energy_J_per_m2": 0.34, "k_mesh": [4, 4, 1], "largest_force_eV_per_angstrom": 0.062, "relaxation_settled": true, "thickest_mixed_layer_angstrom": 1.2, "contact_atoms": 44, "contact_atoms_over_3.6_angstrom_from_the_semiconductors": 24, "structure_from_the_learned_potential": {"lattice_angstrom": [[4.154, 5.92, 0.0], [-8.308, 5.92, 0.0], [-2.055, 2.964, 40.031]], "species": ["Bi", "Bi", "Bi", "Bi", "Bi", "Bi", "Pt", "Pt", "Pt", "Pt", "Pt", "In", "Pt", "In", "As", "In", "Pt", "As", "As", "As", "Ga", "As", "Ga", "As", "Ga", "As", "In", "As", "As", "In", "In", "Ga", "Ga", "Ga", "As", "As", "As", "As", "In", "As", "In", "As", "In", "Ga", "As", "Ga", "As", "Ga", "As", "As", "In", "As", "In", "As", "In", "Ga", "As", "Ga", "As", "Ga", "As", "As", "In", "As", "In", "As", "In", "Ga", "As", "Ga", "As", "Ga", "As", "As", "As", "As", "In", "In", "In", "Ga", "Ga", "Ga", "As", "As", "As", "As", "As", "Pt", "In", "As", "In", "Pt", "In", "Pt", "Pt", "Pt", "Pt", "Pt", "Bi", "Bi", "Bi", "Bi", "Bi", "Bi", "Pt", "Pt", "Pt", "Pt", "Pt", "Pt", "Bi", "Bi", "Bi", "Bi", "Bi", "Bi", "Pt", "Pt", "Pt", "Pt", "Pt", "Pt"], "cartesian_positions_angstrom": [[-4.752, 7.396, -17.992], [2.252, 5.549, -17.865], [-3.212, 3.704, -17.85], [-2.646, 10.12, -16.786], [0.016, 2.526, -16.616], [-1.048, 6.766, -16.577], [-3.674, 7.198, -15.466], [1.0, 5.124, -15.349], [3.7, 5.939, -15.338], [-0.212, 9.216, -15.287], [-1.756, 4.307, -15.085], [-5.364, 9.135, -14.752], [-6.015, 5.88, -14.693], [1.749, 7.587, -14.267], [-3.767, 5.288, -13.9], [-2.083, 8.402, -13.642], [0.904, 2.001, -13.616], [-3.582, 10.67, -13.305], [-0.038, 4.223, -13.334], [2.048, 7.202, -11.596], [-4.141, 6.023, -11.425], [-6.233, 7.454, -11.5], [0.053, 5.769, -11.294], [-1.97, 7.223, -11.343], [-4.097, 11.937, -11.25], [-4.144, 4.585, -9.404], [-2.128, 2.898, -9.48], [-4.132, 10.494, -9.274], [-0.039, 4.471, -9.248], [-2.051, 8.916, -9.329], [-6.209, 8.928, -9.324], [-4.139, 5.918, -7.274], [-0.005, 5.924, -7.24], [-4.154, 11.867, -7.234], [2.06, 7.299, -7.316], [-6.212, 7.282, -7.281], [-2.07, 7.291, -7.274], [-4.154, 4.557, -5.193], [-2.077, 8.88, -5.193], [-4.154, 10.478, -5.193], [-6.231, 8.88, -5.193], [0.0, 4.557, -5.193], [-2.077, 2.96, -5.193], [-4.154, 5.92, -3.116], [-2.077, 7.283, -3.116], [-8.308, 5.92, -3.116], [-6.231, 7.283, -3.116], [0.0, 5.92, -3.116], [2.077, 7.283, -3.116], [-4.154, 4.557, -1.038], [-2.077, 8.88, -1.038], [-4.154, 10.478, -1.038], [-6.231, 8.88, -1.038], [0.0, 4.557, -1.038], [-2.077, 2.96, -1.038], [-4.154, 5.92, 1.038], [-2.077, 7.283, 1.038], [-8.308, 5.92, 1.038], [-6.231, 7.283, 1.038], [0.0, 5.92, 1.038], [2.077, 7.283, 1.038], [-4.154, 4.557, 3.116], [-2.077, 8.88, 3.116], [-4.154, 10.478, 3.116], [-6.231, 8.88, 3.116], [0.0, 4.557, 3.116], [-2.077, 2.96, 3.116], [-4.154, 5.92, 5.193], [-2.077, 7.283, 5.193], [-8.308, 5.92, 5.193], [-6.231, 7.283, 5.193], [0.0, 5.92, 5.193], [2.077, 7.283, 5.193], [-4.199, 4.46, 7.182], [0.013, 4.554, 7.218], [-4.15, 10.496, 7.316], [-2.067, 2.99, 7.25], [-6.208, 8.904, 7.248], [-2.135, 8.799, 7.368], [0.043, 6.01, 9.182], [-4.109, 5.766, 9.222], [-4.148, 11.932, 9.337], [-6.134, 7.218, 9.265], [2.063, 7.44, 9.43], [-2.115, 7.205, 9.51], [0.566, 4.744, 11.233], [-4.198, 4.228, 11.26], [0.904, 7.933, 11.55], [-6.239, 8.395, 11.564], [-3.779, 11.19, 11.806], [-2.397, 7.587, 12.189], [2.29, 5.886, 12.609], [-1.198, 3.203, 12.695], [-1.766, 10.236, 13.007], [-4.37, 9.208, 13.206], [-0.454, 5.927, 13.259], [-3.155, 5.124, 13.273], [0.488, 1.247, 13.377], [-5.197, 6.769, 14.497], [0.026, 8.448, 14.532], [1.531, 4.222, 14.718], [-1.89, 5.549, 15.785], [-3.19, 9.627, 15.762], [-0.575, 1.483, 15.908], [-6.646, 6.125, 17.05], [0.063, 3.978, 17.188], [-1.266, 8.03, 17.101], [-3.947, 7.115, 17.105], [2.88, 4.985, 17.078], [-2.668, 3.018, 17.005], [-4.641, 4.585, 18.329], [-6.064, 8.509, 18.434], [0.774, 6.48, 18.344], [-2.562, 7.544, 19.62], [-3.987, 11.465, 19.518], [-1.303, 3.518, 19.607], [0.797, 2.013, 20.876], [-0.586, 5.977, 20.945], [-1.868, 10.07, 20.846], [-4.565, 9.088, 20.904], [2.144, 6.939, 20.767], [-3.338, 5.073, 20.853]]}, "structure_relaxed_in_r2scan": {"lattice_angstrom": [[4.154, 5.92, 0.0], [-8.308, 5.92, 0.0], [-2.085, 2.97, 40.043]], "species": ["Bi", "Bi", "Bi", "Bi", "Bi", "Bi", "Pt", "Pt", "Pt", "Pt", "Pt", "In", "Pt", "In", "As", "In", "Pt", "As", "As", "As", "Ga", "As", "Ga", "As", "Ga", "As", "In", "As", "As", "In", "In", "Ga", "Ga", "Ga", "As", "As", "As", "As", "In", "As", "In", "As", "In", "Ga", "As", "Ga", "As", "Ga", "As", "As", "In", "As", "In", "As", "In", "Ga", "As", "Ga", "As", "Ga", "As", "As", "In", "As", "In", "As", "In", "Ga", "As", "Ga", "As", "Ga", "As", "As", "As", "As", "In", "In", "In", "Ga", "Ga", "Ga", "As", "As", "As", "As", "As", "Pt", "In", "As", "In", "Pt", "In", "Pt", "Pt", "Pt", "Pt", "Pt", "Bi", "Bi", "Bi", "Bi", "Bi", "Bi", "Pt", "Pt", "Pt", "Pt", "Pt", "Pt", "Bi", "Bi", "Bi", "Bi", "Bi", "Bi", "Pt", "Pt", "Pt", "Pt", "Pt", "Pt"], "cartesian_positions_angstrom": [[-4.736, 7.436, -17.976], [2.296, 5.558, -17.886], [-3.197, 3.637, -17.882], [-2.62, 10.192, -16.83], [0.049, 2.585, -16.628], [-1.023, 6.739, -16.607], [-3.649, 7.185, -15.446], [1.001, 5.128, -15.347], [3.713, 5.989, -15.365], [-0.224, 9.221, -15.305], [-1.791, 4.344, -15.052], [-5.337, 9.162, -14.812], [-6.011, 5.884, -14.692], [1.758, 7.592, -14.282], [-3.792, 5.279, -13.866], [-2.1, 8.441, -13.626], [0.958, 2.006, -13.63], [-3.595, 10.708, -13.31], [-0.055, 4.207, -13.343], [2.034, 7.207, -11.581], [-4.15, 6.008, -11.417], [-6.239, 7.426, -11.498], [0.048, 5.767, -11.318], [-1.98, 7.217, -11.338], [-4.112, 11.933, -11.237], [-4.142, 4.58, -9.378], [-2.13, 2.889, -9.476], [-4.144, 10.484, -9.258], [-0.049, 4.478, -9.254], [-2.056, 8.914, -9.335], [-6.225, 8.922, -9.348], [-4.144, 5.918, -7.274], [-0.008, 5.919, -7.247], [-4.157, 11.863, -7.233], [2.059, 7.294, -7.308], [-6.216, 7.286, -7.289], [-2.074, 7.292, -7.273], [-4.154, 4.557, -5.193], [-2.077, 8.88, -5.193], [-4.154, 10.478, -5.193], [-6.231, 8.88, -5.193], [0.0, 4.557, -5.193], [-2.077, 2.96, -5.193], [-4.154, 5.92, -3.116], [-2.077, 7.283, -3.116], [-8.308, 5.92, -3.116], [-6.231, 7.283, -3.116], [0.0, 5.92, -3.116], [2.077, 7.283, -3.116], [-4.154, 4.557, -1.038], [-2.077, 8.88, -1.038], [-4.154, 10.478, -1.038], [-6.231, 8.88, -1.038], [0.0, 4.557, -1.038], [-2.077, 2.96, -1.038], [-4.154, 5.92, 1.038], [-2.077, 7.283, 1.038], [-8.308, 5.92, 1.038], [-6.231, 7.283, 1.038], [0.0, 5.92, 1.038], [2.077, 7.283, 1.038], [-4.154, 4.557, 3.116], [-2.077, 8.88, 3.116], [-4.154, 10.478, 3.116], [-6.231, 8.88, 3.116], [0.0, 4.557, 3.116], [-2.077, 2.96, 3.116], [-4.154, 5.92, 5.193], [-2.077, 7.283, 5.193], [-8.308, 5.92, 5.193], [-6.231, 7.283, 5.193], [0.0, 5.92, 5.193], [2.077, 7.283, 5.193], [-4.204, 4.47, 7.184], [0.004, 4.545, 7.202], [-4.144, 10.492, 7.289], [-2.079, 2.983, 7.263], [-6.209, 8.903, 7.253], [-2.133, 8.794, 7.366], [0.031, 6.01, 9.167], [-4.11, 5.764, 9.244], [-4.154, 11.919, 9.328], [-6.14, 7.21, 9.257], [2.064, 7.414, 9.415], [-2.127, 7.211, 9.491], [0.55, 4.779, 11.233], [-4.21, 4.202, 11.263], [0.96, 7.924, 11.547], [-6.261, 8.434, 11.545], [-3.796, 11.188, 11.776], [-2.396, 7.59, 12.196], [2.295, 5.875, 12.601], [-1.183, 3.233, 12.738], [-1.795, 10.265, 12.971], [-4.382, 9.216, 13.219], [-0.443, 5.987, 13.285], [-3.15, 5.126, 13.263], [0.5, 1.249, 13.359], [-5.181, 6.738, 14.522], [0.042, 8.508, 14.54], [1.54, 4.284, 14.754], [-1.865, 5.563, 15.805], [-3.202, 9.562, 15.797], [-0.58, 1.53, 15.89], [-6.676, 6.108, 16.996], [0.115, 3.956, 17.2], [-1.242, 8.026, 17.102], [-3.977, 7.092, 17.121], [2.938, 5.013, 17.085], [-2.664, 3.027, 17.005], [-4.66, 4.586, 18.358], [-6.044, 8.5, 18.439], [0.764, 6.475, 18.395], [-2.584, 7.549, 19.6], [-3.968, 11.459, 19.519], [-1.316, 3.516, 19.564], [0.853, 2.047, 20.874], [-0.588, 5.99, 20.95], [-1.9, 10.055, 20.837], [-4.603, 9.07, 20.962], [2.192, 6.915, 20.761], [-3.32, 5.068, 20.858]]}}], "notes_on_the_results": {"notes": ["at electron barriers under 0.17 eV the Fermi level is inside r²SCAN's own conduction band, whose electrons may hold the barrier up", "the search could add or remove atoms at the chemical potentials given, as if from a reservoir, and the interface energy includes what that gained; had the two crystals been their only source, with pure elements left over or the alloy's proportions shifted, the same cells would give 0.50 J/m², or less if those elements reacted in turn", "the calculated gap is 0.2 to 0.4 eV narrower than the measured one"]}, "run_times": ["structure search with the learned potential PET-MAD, 3 runs (80 to 160 atoms): 395 to 582 s each on 16 vCPUs (AMD EPYC).", "r²SCAN relaxation in our DFT code, 3 runs (80 to 160 atoms): 89 to 220 s each on 16 vCPUs (AMD EPYC, Intel Xeon).", "r²SCAN single point in our DFT code (80 atoms): 528 s on 16 vCPUs (Intel Xeon).", "r²SCAN single point in our DFT code (160 atoms): 105 s on 60 vCPUs (AMD EPYC).", "r²SCAN single point in our DFT code (122 atoms): 216 s on 16 vCPUs (AMD EPYC)."]}